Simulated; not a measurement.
{"formula": "Ti12Sn3Bi", "space_group": "Pmmm", "property": "magnetic ground state among collinear orders", "method": {"name": "r²SCAN", "program": "dft", "known_error": "On metals with no moment on V to Ni or in an f shell in our tests, it told rightly whether a magnet has a net moment or is an antiferromagnet in 4 of 7, gave moments to 7 of 18 that have no magnetic order, and made weak magnets' moments several times too large. Its competing phases and elements may have used any of our builds. Put on one zero, their energies agreed within 0.13 meV per atom in nine of ten, but about one magnetic run in fifty ended in another state."}, "notes": ["The moments are spins alone, and a site's is that within a sphere whose radius is about 0.4 of its atom's shortest bond.", "A label such as Ti1 counts that element's sites, in the structure's order.", "The values with spin–orbit coupling rest on a further run, with no atom moved and the spins started along c. All the others leave it out.", "r²SCAN can give a metal moments that are too large, or that the real one lacks, and can choose the wrong order."], "caution": "Some of these results are doubtful; see the notes after them.", "values": {"magnetic_order": "ferromagnetic", "kind_of_order_is_decided_in_this_method": true, "net_moment_μB_per_formula_unit": 13.45, "magnetisation_T": 0.53, "site_moments_μB": {"Ti1": 0.82, "Ti2": 0.72, "Ti3": 0.84, "Ti4": 0.75, "Ti5": 0.8, "Sn1": -0.05, "Sn2": -0.05, "Bi": -0.04}, "spin_polarisation_at_fermi_level_percent": -27, "with_spin_orbit": {"sizes_of_spin_moments_μB": {"Ti": {"from": 0.72, "to": 0.84}}, "net_spin_moment_μB_per_formula_unit": 13.48}, "without_it_on_the_same_k_points": {"sizes_of_spin_moments_μB": {"Ti": {"from": 0.73, "to": 0.84}}, "net_spin_moment_μB_per_formula_unit": 13.49}, "list_of_orders": [{"order": "parallel spins", "energy_meV_per_magnetic_atom": 0}, {"order": "spins opposed in none of the Ti5–Ti5 pairs at 2.62 Å, none of the Ti3–Ti3 pairs at 2.65 Å and all of the Ti4–Ti4 pairs at 2.68 Å (0.7 μB on only 5/6 of the Ti)", "energy_meV_per_magnetic_atom": 13.7}, {"order": "spins opposed in none of the Ti2–Ti2 pairs at 2.58 Å, none of the Ti5–Ti5 pairs at 2.62 Å, all of the Ti3–Ti3 pairs at 2.65 Å, none of the Ti4–Ti4 pairs at 2.68 Å and none of the Ti2–Ti4 pairs at 3.23 Å (0.7 μB on only 5/6 of the Ti)", "energy_meV_per_magnetic_atom": 15.6}, {"order": "spins opposed in all of the Ti2–Ti2 pairs at 2.58 Å, none of the Ti5–Ti5 pairs at 2.62 Å and none of the Ti3–Ti3 pairs at 2.65 Å (0.2 to 0.8 μB on only 5/6 of the Ti)", "energy_meV_per_magnetic_atom": 18.3}]}, "structure": {"cell": {"a": 5.281, "b": 5.282, "c": 10.566}, "sites": [["Ti", "2i", 0.2505, 0, 0], ["Ti", "2j", 0.2444, 0, 0.5], ["Ti", "2r", 0, 0.5, 0.1252], ["Ti", "2r", 0, 0.5, 0.3731], ["Ti", "4v", 0.5, 0.2477, 0.2468], ["Sn", "1f", 0.5, 0.5, 0], ["Sn", "2q", 0, 0, 0.2499], ["Bi", "1h", 0.5, 0.5, 0.5]], "relaxed_in": "r²SCAN", "starting_structure": "a calculated one from the Alexandria database"}, "ground_state": {"method": "r²SCAN", "program": "dft", "energy_above_hull_meV_per_atom": 2}, "notes_on_the_results": {"notes": ["By their coarse meshes of k-points, the list's energies can be several meV off.", "The polarisation is averaged over about 0.1 eV, and is negative since it favours the minority spin.", "This is the lowest state found from 47 collinear starts. The list's distances and energies, per Ti, are from rougher runs with fewer k-points, on the structure relaxed from parallel spins. With the two compared states relaxed and with the full k-points, the best other state (spins opposed in none of the Ti2–Ti2 pairs at 2.58 Å, none of Ti5–Ti5 at 2.62 Å, none of Ti3–Ti3 at 2.65 Å, all of Ti4–Ti4 at 2.68 Å and half of Ti2–Ti4 at 3.23 Å) lies 10.3 meV per Ti higher. The list leaves out further states, from +17.3 up."]}}